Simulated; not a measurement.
{"formula": "CuAgSb", "space_group": "F-43m", "property": "Mössbauer parameters", "of": {"nucleus": "121Sb"}, "method": {"name": "r²SCAN", "program": "dft", "known_error": "In our tests its isomer shifts missed 16 measured ones by 0.5 mm/s on average, and its quadrupole couplings missed 83 measured ones of various elements, three of them Sb's, by 10% in the median."}, "notes": ["The parameters are for atoms at rest. Velocities are for the γ ray of 37.13 keV.", "The isomer shift is against InSb, from the density at the nucleus by a straight line that is fitted to the measured shifts of 16 sites. In our tests that line put InSb itself at +0.47 mm/s, and not at zero. How well it ranks similar crystals hasn't been tested.", "The values leave out spin–orbit coupling."], "values": {"sites": {"Sb": {"isomer_shift_mm_per_s": -0.38, "quadrupole_coupling_mm_per_s": 0}}}, "structure": {"cell": {"a": 6.158}, "sites": [["Cu", "4a", 0, 0, 0], ["Ag", "4c", 0.25, 0.25, 0.25], ["Sb", "4d", 0.75, 0.75, 0.75]], "relaxed_in": "r²SCAN", "starting_structure": "a calculated one from the Alexandria database"}, "ground_state": {"method": "r²SCAN", "program": "dft", "energy_above_hull_meV_per_atom": 39, "magnetic_order": "none"}, "notes_on_the_results": {"notes": ["By Löwdin's projections, Sb's valence shell holds 1.77 s and 3.88 p electrons. These counts move charge from anions to cations, so they compare only between sites with like neighbours, and to about 0.03 electron. In a few test crystals an s electron was worth about −19 mm/s of shift, and a p electron +1."]}, "run_times": {"this_property": ["r²SCAN single point with electric field gradients, 2 runs (3 atoms): 16 s (19×19×19 k-mesh) and 34 s (26×26×26 k-mesh) on 4 vCPUs (AMD EPYC).", "r²SCAN single point (3 atoms, 15×15×15 k-mesh): 13 s on 4 vCPUs (AMD EPYC).", "Together these used 4.2 vCPU-minutes."]}}